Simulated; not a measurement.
{"formula": "TaMo2Te2Se4", "space_group": "P3m1", "property": "magnetic ground state among collinear orders", "method": {"name": "r²SCAN+rVV10", "program": "dft", "known_error": "On metals with no moment on V to Ni or in an f shell in our tests, it told rightly whether a magnet has a net moment or is an antiferromagnet in 4 of 7, gave moments to 7 of 18 that have no magnetic order, and made weak magnets' moments several times too large. Its competing phases and elements may have used any of our builds. Put on one zero, their energies agreed within 0.13 meV per atom in nine of ten, but about one magnetic run in fifty ended in another state."}, "notes": ["The moments are spins alone, and a site's is that within a sphere whose radius is about 0.4 of its atom's shortest bond.", "A label such as Te1 counts that element's sites, in the structure's order.", "The values with spin–orbit coupling rest on a further run, with no atom moved and the spins started along c. All the others leave it out.", "r²SCAN+rVV10 can give a metal moments that are too large, or that the real one lacks, and can choose the wrong order."], "caution": "Some of these results are doubtful; see the notes after them.", "values": {"magnetic_order": "ferromagnetic", "kind_of_order_is_decided_in_this_method": false, "net_moment_μB_per_formula_unit": 0.86, "magnetisation_T": 0.048, "site_moments_μB": {"Ta": 0.27, "Te1": 0.11, "Te2": 0.11}, "spin_polarisation_at_fermi_level_percent": -22, "with_spin_orbit": {"sizes_of_spin_moments_μB": {"Ta": 0.0}, "net_spin_moment_μB_per_formula_unit": 0.0}, "without_it_on_the_same_k_points": {"sizes_of_spin_moments_μB": {"Ta": 0.3}, "net_spin_moment_μB_per_formula_unit": 0.92}, "list_of_orders": [{"order": "spins opposed in none of the Ta–Ta pairs at 3.39 Å and half at 21.05 Å", "energy_meV_per_magnetic_atom": 0.0}, {"order": "spins opposed in none of the Ta–Ta pairs at 3.39 Å and all at 21.05 Å", "energy_meV_per_magnetic_atom": 0.0}, {"order": "parallel spins", "energy_meV_per_magnetic_atom": 0}, {"order": "spins opposed in 1/3 of the Ta–Ta pairs at 3.39 Å and none at 21.05 Å (0.2 μB on only half of the Ta)", "energy_meV_per_magnetic_atom": 38}]}, "structure": {"cell": {"a": 3.387, "c": 21.053}, "sites": [["Ta", "1a", 0, 0, 0], ["Mo", "1a", 0, 0, 0.3607], ["Mo", "1b", "1/3", "2/3", 0.6683], ["Te", "1b", "1/3", "2/3", 0.0937], ["Te", "1b", "1/3", "2/3", 0.9064], ["Se", "1a", 0, 0, 0.5908], ["Se", "1a", 0, 0, 0.7458], ["Se", "1b", "1/3", "2/3", 0.2832], ["Se", "1b", "1/3", "2/3", 0.4382]], "relaxed_in": "r²SCAN+rVV10", "starting_structure": "a calculated one from the Alexandria database"}, "ground_state": {"method": "r²SCAN+rVV10", "program": "dft", "energy_above_hull_meV_per_atom": 106}, "notes_on_the_results": {"notes": ["By their coarse meshes of k-points, the list's energies can be several meV off.", "The polarisation is averaged over about 0.1 eV, and is negative since it favours the minority spin.", "The magnetic order is undecided, since the lowest states are too close to rank with confidence. One of them has opposed spins and no net moment, and the values are for another.", "This is the lowest state found from seven collinear starts. The list's distances and energies, per Ta, are from rougher runs with fewer k-points, on the structure relaxed from parallel spins. With the full k-points, and relaxed only where that promised a gain, the best other state lies within 0.1 meV per Ta of it. The list leaves out the state without moments, which lies at +53.", "It isn't a half-metal: the majority spin has a gap of 0.19 eV, but the Fermi level lies 0.25 eV below it.", "Its states at the Fermi level have no value with spin–orbit coupling, since the ground state and the further runs with it and without it don't all have the same net moment, which may or may not be the coupling's doing.", "The moments vanish in a run with spin–orbit coupling, so the magnetic order that is given may exist only without it."]}}